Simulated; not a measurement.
{"formula": "NaHgPS4", "space_group": "I-4", "property": "effective masses", "method": {"name": "r²SCAN+rVV10 without spin–orbit coupling or phonons, as the bare bands' conductivity masses, averaged over each edge's carriers at 300 K", "program": "The DFT code and BoltzTraP2 26.3.1", "known_error": "In our tests against HSE06 with spin–orbit coupling, r²SCAN's mean masses were 8% off for the electrons of 12 semiconductors and 13% off for the holes of nine, which were mostly too light."}, "notes": ["A carrier's mass is the harmonic mean over directions.", "The distance to the next band is the least at one k-point, among the states within 0.1 eV of the edge.", "Coordinates of k are in the reciprocal axes of the conventional cell.", "The remaining notes are on the crystal's structure and ground state.", "The gap in r²SCAN+rVV10 is typically 20 to 30% too narrow, by our tests."], "structure": {"cell": {"a": 6.374, "c": 9.01}, "sites": [["Na", "2a", 0, 0, 0], ["Hg", "2b", 0, 0, 0.5], ["P", "2c", 0, 0.5, 0.25], ["S", "8g", 0.1897, 0.2911, 0.3593]], "relaxed_in": "r²SCAN+rVV10", "starting_structure": "a calculated one from the Alexandria database"}, "values": {"electron_mass_mₑ": 0.51, "electron_masses_by_direction_mₑ": {"in the ab plane": 0.48, "along c": 0.57}, "electron_density_of_states_mass_mₑ": 0.48, "effective_density_of_conduction_states_at_300_K_per_cm3": 8.3e+18, "conduction_bottom_at": "Γ", "distance_to_the_next_conduction_band_eV": 1.36, "hole_mass_mₑ": 2.4, "hole_masses_by_direction_mₑ": {"in the ab plane": 1.9, "along c": 4.8}, "hole_density_of_states_mass_mₑ": 4.9, "effective_density_of_valence_states_at_300_K_per_cm3": 2.7e+20, "valence_top_at": "zone-boundary point k = (0.5, 0.5, 0)", "distance_to_the_next_valence_band_eV": 0.24}, "ground_state": {"method": "r²SCAN+rVV10", "program": "dft", "energy_above_hull_meV_per_atom": 44, "magnetic_order": "none"}, "run_times": {"this_property": ["r²SCAN+rVV10 single point with band energies (7 atoms, 4×4×4 k-mesh, bands at 52 k-points): 11 s on 4 vCPUs (Intel Xeon).", "r²SCAN+rVV10 single point with band energies, 4 runs (7 atoms, 4×4×4 k-mesh): from 6 s (bands at 259 k-points) to 10 s (bands at 320 k-points) on 16 vCPUs, summing to 33 s.", "BoltzTraP2, band interpolation and Boltzmann transport (7 atoms, 4 bands, 564 irreducible k-points): 5 s on 4 vCPUs (AMD EPYC).", "Together these used 9.9 vCPU-minutes."]}}